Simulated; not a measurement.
{"subject": "Segregation of Cl in place of Ni to the coincidence interface of NiAl(110) with bcc Ta(110)", "series": ["Guests in place of Ni at the coincidence interface of NiAl(110) with bcc Ta(110), in which the guest changes", "Cl in place of Ni at the interfaces of NiAl (CsCl type), in which the other material or the faces that meet changes"], "method": "Plane-wave PAW r²SCAN, at a cutoff of 480 eV, with no spin–orbit coupling, zero-point energy or entropy. The periodic cell has 132 sites and one guest for every 0.70 nm² of the interface, 8.6 Å from its images. Its size is fixed, and its second interface, whose atoms are held, is 16.5 Å away across the NiAl. The learned potential PET-MAD proposed forms at the interface from 29 starts. r²SCAN relaxed 5 of those forms, mostly the likeliest to be lowest. The perfect crystal, in a cell of 128 sites, was searched likewise. Throughout, the perfect crystal included, the guest replaces one Ni atom. It may prefer another sort of site, which isn't compared here. The interface has more symmetry than the whole cell, so some of the forms that were relaxed may be near copies. Only the lowest of any that match is listed. A guest beside a vacancy wasn't tried, and a large one may lie lower there. Nor was it tried on the sites of the Ta or inside that, where it may lie lower. Relaxations ran to 0.015 eV/Å, looser than the program's default, on 6 k-points with a Gaussian smearing of 0.25 eV. Each energy is a single point on 34 k-points, at a smearing of 0.15 eV, with a search for lower electronic states, extrapolated to no smearing. In those the program solves a few k-points and interpolates to the rest, which isn't its default, and the search's trials take a coarser mesh. The other cells' meshes are about as dense. The other methods are such single points on r²SCAN's lowest structures, scaled to their own volume of NiAl: PBEsol (390 eV, lengths × 0.9993) and RPBE (390 eV, lengths × 1.0186). Neighbours are an element's atoms up to 1.25 times as far as its nearest. A segregation energy is a form's energy less that of the guest's lowest form in the perfect crystal, so a negative one means that the interface binds it. Whether the guest would dissolve or precipitate isn't tested.", "known_errors": "In our tests on 6 cases at interfaces, twice the area moved the lowest segregation energy by 0.04 eV on average (8% of the mean size, and at most 0.11 eV), and the change in the work of separation by 0.07 eV on average (8% of the mean size, and at most 0.18 eV). Harder searches on other potentials found a form over 0.05 eV lower, in the bulk or at the interface, in none of 20 random cases, and on the faces in 4 of 20. None of those tests had a compound wire or SiO2. ", "lab_check": "Too few measurements could be compared to pass or fail our segregation energies at interfaces. Against the only one, a loosely measured enthalpy at Al's interface with Al₂O₃, r²SCAN bound the guest too weakly, by 57% of the measured size.", "clean_interface": {"method": "r²SCAN", "surface_cells_of_wire_and_partner": [2, 3], "angle_between_their_shortest_lattice_vectors_deg": 0.0, "wire_strain_percent": 0, "partner_principal_strains_percent": [0.1, 0.1], "wire_thickness_A": 16.5, "partner_thickness_A": 9.3, "wire_atoms_in_a_full_layer": 12, "wire_atoms_added_at_the_interface": 12, "wires_outer_layers": [{"atoms": 12, "spacing_from_the_partners_first_layer_A": 2.31}], "pairs_across_the_interface": {"Al-Ta": {"shortest_A": 2.77, "within_3.49_A": {"pairs_per_nm2": 25.9, "mean_A": 2.9}}, "Ni-Ta": {"shortest_A": 2.67, "within_3.53_A": {"pairs_per_nm2": 25.9, "mean_A": 2.96}}}, "work_of_separation_J_m2": 3.84, "parted_face": "The faces keep the interface's own arrangement or number of atoms, so they aren't both perfect.", "work_of_adhesion_against_a_perfect_face_J_m2": 3.85, "work_of_parting_one_layer_within_the_wire_J_m2": 3.53, "found_by": "learned potentials' searches over translations and the number of the wire's formula units, with the lowest forms relaxed in r²SCAN. The orientation and termination were chosen, and the interface was kept sharp."}, "in_the_perfect_crystal": [{"form": "in place of Ni", "r²SCAN": {"site_without_the_guest": {"neighbours": "8 Al at a mean 2.48 Å and 6 Ni at a mean 2.86 Å", "Voronoi_volume_A3": 11.7}, "guest_to_neighbours_A": {"Al": [2.58, 2.58, 2.59, 2.59, 2.59, 2.59, 2.6, 2.6], "Ni": [2.97, 2.97, 2.98, 2.98, 2.99, 2.99]}, "guest_Voronoi_volume_A3": 13.3, "largest_move_of_the_host_A": 0.12, "guest_Bader_charge_e": -1.19}}], "at_the_interface": [{"form": "in place of Ni, 0.3 Å from the plane (the roomiest site)", "r²SCAN": {"site_without_the_guest": {"neighbours": "6 Al at a mean 2.51 Å, 2 Ta at a mean 2.70 Å and 4 Ni at a mean 2.87 Å", "Voronoi_volume_A3": 13.4}, "guest_off_that_site_A": 1.03, "guest_to_neighbours_A": {"Ta": [2.33, 2.46, 2.5], "Al": [2.54, 2.66, 2.84, 3.03, 3.07], "Ni": [2.83, 3.38, 3.48]}, "guest_Voronoi_volume_A3": 15.2, "largest_move_of_the_host_A": 0.68, "guest_Bader_charge_e": -1.05, "segregation_energy_eV": -1.71}}, {"form": "in place of Ni, 0.3 Å from the plane", "r²SCAN": {"site_without_the_guest": {"neighbours": "6 Al at a mean 2.47 Å, 2 Ta at a mean 2.67 Å and 4 Ni at a mean 2.88 Å", "Voronoi_volume_A3": 12.7}, "guest_off_that_site_A": 1.01, "guest_to_neighbours_A": {"Ta": [2.34, 2.39, 2.53], "Al": [2.55, 2.75, 2.75, 2.84, 3.18], "Ni": [3.07, 3.12, 3.48, 3.61]}, "guest_Voronoi_volume_A3": 14.9, "largest_move_of_the_host_A": 0.68, "guest_Bader_charge_e": -1.05, "segregation_energy_eV": -1.43}}, {"form": "in place of Ni, 3.2 Å from the plane (the tightest site)", "r²SCAN": {"site_without_the_guest": {"neighbours": "8 Al at a mean 2.48 Å and 6 Ni at a mean 2.87 Å", "Voronoi_volume_A3": 11.7}, "guest_off_that_site_A": 0.53, "guest_to_neighbours_A": {"Al": [2.39, 2.39, 2.4, 2.42, 2.81, 2.89, 2.89, 2.91], "Ni": [2.42, 2.98, 3.02]}, "guest_Voronoi_volume_A3": 13.2, "largest_move_of_the_host_A": 0.23, "guest_Bader_charge_e": -1.22, "segregation_energy_eV": 0.18}}], "lowest_form": {"segregation_energy_eV": {"r²SCAN": -1.71, "PBEsol": -1.68, "RPBE": -1.48}, "agreement": "The methods agree on the sign. In r²SCAN, PBEsol and RPBE the interface binds the guest. They span 0.23 eV, or 13% of the largest."}, "cohesion": {"method": "The cell is parted between its two materials by 13 Å of vacuum, with a dipole correction, and relaxed. The change in the work of separation is the guest's energy on the faces less that in its lowest form at the interface (Rice and Wang's measure), so a positive one strengthens it and a negative one embrittles it. This is ideal brittle parting, with no plasticity, and it matters only as far as the guest gathers there. r²SCAN relaxed 3 of the potential's forms on the faces. The two materials stay joined at the cell's second interface.", "lab_check": "This sort missed its lab check, of the sign of a guest's effect on adhesion. With the guest in the lowest form that counted on either face, r²SCAN (in some cases r²SCAN+rVV10) had the right sign in 12 of 13 cases where it lowers a measured adhesion, and in 6 of 11 where it raises one (3 of 11 before we found values on oxides' faces unsound, and stopped counting them). With the guest kept on the wire's face those were 9 of 13 and 9 of 11. Most of the measurements are loose, and a bare face can be far more reactive than a real one.", "doubts": ["Some of these results are doubtful; see the notes after them."], "with_the_guest_on_the_face_of_the_wire": {"form": "1.6 Å beyond the outermost plane of the face of NiAl, with one Ni site left empty 2.4 Å away", "r²SCAN": {"site_without_the_guest": {"neighbours": "6 Al at a mean 2.46 Å and 4 Ni at a mean 2.83 Å"}, "guest_off_that_site_A": 2.44, "guest_to_neighbours_A": {"Al": [2.26], "Ni": [2.35]}, "largest_move_of_the_host_A": 0.14, "guest_Bader_charge_e": -0.78, "change_in_work_function_eV": 0.0, "segregation_energy_eV": -4.94}, "change_in_work_of_separation_eV_per_guest": {"r²SCAN": -3.23, "PBEsol": -2.61, "RPBE": -2.9}, "at_this_coverage": {"r²SCAN": {"J_m2": -0.74, "percent_of_the_clean_work": -19.4}}, "agreement": "The methods agree on the sign. In r²SCAN, PBEsol and RPBE it lowers the work of this parting, which isn't the easiest. They span 0.62 eV, or 19% of the largest."}, "with_the_guest_on_the_face_of_the_other_material": {"form": "1.8 Å beyond the outermost plane of the face of Ta, with one Ni site left empty on the other face", "r²SCAN": {"site_without_the_guest": {"neighbours": "6 Al at a mean 2.46 Å and 4 Ni at a mean 2.83 Å"}, "guest_to_neighbours_A": {"Ta": [2.53, 2.54, 2.71]}, "largest_move_of_the_host_A": 0.11, "guest_Bader_charge_e": -0.73, "change_in_work_function_eV": -0.22, "segregation_energy_eV": -6.07}, "change_in_work_of_separation_eV_per_guest": {"r²SCAN": -4.36, "PBEsol": -3.68, "RPBE": -3.85}, "at_this_coverage": {"r²SCAN": {"J_m2": -1.0, "percent_of_the_clean_work": -26.1}}, "agreement": "The methods agree on the sign. In r²SCAN, PBEsol and RPBE it lowers the work of separation of the interface. They span 0.68 eV, or 16% of the largest."}, "notes_on_the_results": {"doubts": ["The clean NiAl parts more easily within itself, so this isn't where the joint would break, and its own atoms may also gain by staying on the other face."]}}, "structure": {"about": "The lowest form at the interface, relaxed in r²SCAN, in Å, from the guest outwards. The interface is normal to z.", "cell": [[8.591, 0.0, 0.0], [2.864, 8.099, 0.0], [1.908, 0.719, 25.813]], "atoms": "Cl 0.00 0.00 0.00; Ta 1.29 -0.92 1.71; Ta 0.21 1.92 1.53; Ta -1.79 -0.88 1.51; Al -1.16 -2.04 -0.96; Al -1.17 2.21 -0.89; Ni -2.69 0.20 -0.86; Al 1.96 -1.88 -0.84; Al 1.83 2.24 -0.90; Al -1.05 0.16 -2.88; Al 1.80 0.17 -2.85; Ni 3.27 0.22 -0.84; Ni 0.40 -1.90 -2.89; Ta -2.67 1.84 1.48; Ni 0.37 2.19 -2.92; Ta 3.08 1.86 1.49; Ni 0.43 -3.83 -0.86; Ta -0.83 0.47 3.86; Ta -0.92 -3.60 1.43; Ni -2.47 -1.81 -2.94; Ta 4.00 -0.84 1.47; Ta 1.95 -3.65 1.42; Ni -2.48 2.15 -2.91; Al -3.84 -1.93 -0.91; Ta 2.06 0.48 3.90; Ta 0.06 -2.26 3.84; Ni 3.25 -1.83 -2.90; Ni -2.54 -4.06 -0.88; Ni 3.24 2.18 -2.92; Ni 0.40 0.22 -4.88; Al -3.94 0.17 -2.92; Al -1.05 -3.90 -2.92; Ta 1.05 3.19 3.83; Al 1.85 -3.88 -2.90; Al 4.62 2.27 -0.89; Ta -2.80 -2.24 3.81; Ta -1.82 3.16 3.82; Ta 2.95 -2.26 3.82; Ta -3.68 0.45 3.84; Al -1.02 -1.82 -4.93; Ta -3.78 -3.59 1.43; Ni -2.46 0.22 -4.92; Al -1.03 2.24 -4.94; Al 1.84 -1.81 -4.92; Al 1.83 2.24 -4.93; Ni 3.25 0.22 -4.92; Al -3.91 -3.87 -2.92; Ni 0.41 -3.84 -4.91; Ta 3.92 3.15 3.83; Ta 1.01 -0.91 6.19; Ta 0.10 1.82 6.13; Ta -1.85 -0.91 6.17; Al -3.90 -1.81 -4.94; Ni -5.32 -3.91 -0.86; Ni -2.47 -3.84 -4.92; Ta -2.76 1.81 6.13; Al -1.01 0.25 -6.94; Ta 2.97 1.81 6.14; Al 4.70 2.23 -4.93; Ta -0.93 -3.62 6.12; Al 1.85 0.25 -6.94; Ni 0.42 -1.77 -6.95; Ni 0.42 2.28 -6.95; Ta 3.88 -0.91 6.17; Ta 1.93 -3.63 6.12; Ni -2.44 -1.77 -6.95; Ni -2.44 2.27 -6.95; Al -3.88 0.25 -6.94; Al -1.01 -3.80 -6.94; Ni 3.28 2.28 -6.94; Ta -3.80 -3.62 6.11; Al 1.85 -3.80 -6.95; Ni -5.33 -3.84 -4.93; Ta -0.62 0.49 8.45; Ta 2.25 0.49 8.45; Ta -0.31 -2.34 8.45; Al -3.88 -3.80 -6.95; Ni -5.31 -1.77 -6.96; Ni 0.44 0.28 -8.96; Ta 0.97 3.12 8.52; Ta 2.55 -2.34 8.45; Ta -3.48 0.49 8.45; Al -0.99 -1.74 -8.97; Ta -1.89 3.12 8.52; Ni -2.42 0.28 -8.96; Al -0.99 2.31 -8.97; Al 1.87 -1.75 -8.97; Ta -3.18 -2.34 8.45; Al 1.87 2.31 -8.96; Ni 3.30 0.27 -8.96; Ni 0.44 -3.77 -8.97; Ta 3.84 3.12 8.52; Al -3.86 -1.74 -8.97; Ni -2.42 -3.77 -8.97; Al -3.86 2.30 -8.96; Ni -0.46 -0.92 10.75; Al 0.93 1.14 10.81; Al -0.98 0.32 -10.98; Al -1.93 1.14 10.81; Ni 2.40 -0.92 10.75; Ni -5.29 -3.77 -8.96; Ni 0.46 -1.71 -10.99; Al 1.88 0.32 -10.98; Ni -0.46 3.14 10.78; Ni 0.46 2.34 -10.98; Al 1.01 -2.97 10.81; Ni -3.32 -0.92 10.75; Al -1.85 -2.97 10.81; Ni -2.41 -1.71 -10.99; Ni 2.40 3.14 10.78; Ni -2.41 2.34 -10.98; Al 3.80 1.14 10.81; Al -3.84 0.32 -10.98; Al -0.97 -3.73 -10.98; Ni 3.32 2.34 -10.98; Al 1.89 -3.73 -10.98; Al 3.87 -2.97 10.81; Al -3.84 -3.73 -10.98; Ni -5.27 -1.71 -10.99; Ni 5.27 3.14 10.78; Al 0.95 -0.95 12.79; Ni -0.49 1.06 12.81; Al -1.91 -0.95 12.79; Ni 2.37 1.06 12.81; Ni -0.47 -2.95 12.81; Al 0.95 3.10 12.81; Al -1.91 3.10 12.81; Ni 2.39 -2.95 12.81; Al 3.82 -0.95 12.79; Ni -3.33 -2.95 12.81; Al 3.81 3.10 12.81; Ni 5.24 1.06 12.81"}, "run_times": ["relaxations with the learned potential PET-MAD, which propose the guest's sites, 3 runs (128 to 132 atoms): 73 to 100 s each on 16 vCPUs (Intel Xeon).", "r²SCAN relaxation, 18 runs (128 to 132 atoms): 86 to 3,883 s each on 8 vCPUs (AMD EPYC, Intel Xeon).", "r²SCAN single point, with a search for lower electronic states, in the DFT code, 2 runs (128 to 132 atoms): 30 to 75 s each on one H200.", "r²SCAN single point, with a search for lower electronic states, in the DFT code, 6 runs (128 to 132 atoms): 33 to 80 s each on one H100.", "PBEsol stresses of the perfect crystal, for its lattice, in the DFT code (2 atoms): 5 s on 16 vCPUs (AMD EPYC).", "PBEsol single point, with a search for lower electronic states, in the DFT code, 4 runs (128 to 132 atoms): 25 to 31 s each on one H100.", "PBEsol single point, with a search for lower electronic states, in the DFT code, 3 runs (128 to 132 atoms): 18 to 29 s each on one H200.", "RPBE stresses of the perfect crystal, for its lattice, in the DFT code (2 atoms): 7 s on 16 vCPUs (AMD EPYC).", "RPBE single point, with a search for lower electronic states, in the DFT code, 4 runs (128 to 132 atoms): 18 to 31 s each on one H200.", "r²SCAN single point, with a search for lower electronic states, in the DFT code (132 atoms): 2,038 s on 16 vCPUs (Intel Xeon).", "RPBE single point, with a search for lower electronic states, in the DFT code, 3 runs (132 atoms): 24 to 41 s each on one H100."]}